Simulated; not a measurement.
{"material": "amorphous BLaO₃ on 4H-SiC", "family": "amorphous insulators on GaN and silicon carbide", "design": {"channel": "4H-SiC", "host": "La", "guest": "B", "share": 0.5, "nitrogen": 0}, "what": "one periodic stack of amorphous BLaO₃ and 4H-SiC(0001), with two interfaces", "formula": "La20B20C120H24O72Si120", "method": "Quenched from the melt with the learned potential PET-MAD, and partly relaxed in r²SCAN with the channel's inner planes held. The barriers use this stack's line-up, HSE06 edges for the channel, and dielectric-dependent PBE0 edges for the vibrating glass. The channel is two mirrored halves, whose backs are capped with hydrogen and face each other across a gap.", "check_against_measurements": {"summary": "Barriers for holes were compared with 18 photoemission values from three groups, mostly of simple oxides on GaN. A change of insulator within one group's values was 0.63 eV off, against 1.03 eV for predicting no change, but among the metal oxides alone it was hardly better than predicting no change. Barriers for electrons failed the same check (1.6 eV off, no better than no change), and oxynitrides, the interface's own dipole and the other properties are unchecked.", "properties": {"barrier for holes": {"bar": "missed, with an error in a change of 0.63 eV, where 0.5 was allowed and predicting no change gives 1.03", "least_change_taken_as_resolved": "0.65 eV"}}, "failed": {"barrier for electrons": "an error in a change of 1.63 eV, against a bar of 0.50 and 1.60 for predicting no change"}}, "known_limit": "Against 12 measured cases on GaN and SiC, ten of this method's conduction edges were within about 0.8 eV, as often high as low. MgO's was about 3 eV too low, and that of an oxide of Al and Ti 1.5 eV too high. So a change in the barrier for electrons between insulators was no better than predicting none.", "caveats": ["By our own rule, a cell is partly crystallised if its cations' strongest Bragg peak is over half a perfect crystal's. Glassy ones have 0.15 to 0.4 of it, and some lie between.", "The hybrid's gaps of these glasses can miss those of real films by about 2 eV either way. Silica's is 9.9 eV against a measured 8.9 (Afanas'ev and Stesmans, 2000), and MgO's barriers on GaN are 2.3 eV for holes and 0.1 for electrons, against a measured 1.2 and 2.8 (Supardan and colleagues, 2019)."], "quench_ps": 13.8, "partly_crystallised": false, "strongest_bragg_peak_of_the_cations": 0.186, "barriers_ev": {"electrons": 1.525, "holes": 2.108}, "r2scan_gap_at_one_k_point_ev": 2.116, "largest_force_left_ev_angstrom": 0.438, "structure_from_learned_potential": {"lattice_angstrom": [[9.228, 5.328, 0.0], [-9.228, 5.328, 0.0], [0.0, 0.0, 45.105]], "sites_fractional": [["Si", 0.0022, 0.5051, 0.6072], ["Si", 0.1626, 0.8399, 0.6073], ["Si", 0.0028, 0.0016, 0.6054], ["Si", 0.1652, 0.3335, 0.6092], ["Si", 0.3263, 0.6662, 0.6078], ["Si", 0.3354, 0.1737, 0.6096], ["Si", 0.5029, 0.5066, 0.6053], ["Si", 0.6659, 0.8309, 0.6069], ["Si", 0.5008, 0.9995, 0.6107], ["Si", 0.6645, 0.3355, 0.6095], ["Si", 0.8287, 0.6686, 0.6054], ["Si", 0.8316, 0.1706, 0.6086], ["C", 0.1656, 0.6729, 0.5935], ["C", 0.3345, 0.0035, 0.5957], ["C", 0.1678, 0.1695, 0.5936], ["C", 0.3311, 0.5017, 0.5944], ["C", 0.4977, 0.8321, 0.5951], ["C", 0.5007, 0.3372, 0.5938], ["C", 0.6667, 0.6697, 0.5909], ["C", 0.8332, 0.0022, 0.5947], ["C", 0.6641, 0.1677, 0.5948], ["C", 0.833, 0.5014, 0.5946], ["C", 0.9971, 0.8336, 0.5923], ["C", 0.9998, 0.3364, 0.5944], ["Si", 0.1667, 0.6681, 0.5516], ["Si", 0.3341, 0.001, 0.5528], ["Si", 0.1674, 0.1676, 0.5519], ["Si", 0.3325, 0.5, 0.552], ["Si", 0.4993, 0.8331, 0.5523], ["Si", 0.5, 0.3334, 0.552], ["Si", 0.6667, 0.6672, 0.5504], ["Si", 0.8332, 0.0006, 0.552], ["Si", 0.6657, 0.1668, 0.5526], ["Si", 0.8329, 0.4995, 0.552], ["Si", 0.9996, 0.8333, 0.5509], ["Si", 0.9998, 0.3336, 0.5522], ["C", 0.1667, 0.5, 0.5379], ["C", 0.3333, 0.8333, 0.5379], ["C", 0.1667, 1.0, 0.5379], ["C", 0.3333, 0.3333, 0.5379], ["C", 0.5, 0.6667, 0.5379], ["C", 0.5, 0.1667, 0.5379], ["C", 0.6667, 0.5, 0.5379], ["C", 0.8333, 0.8333, 0.5379], ["C", 0.6667, 1.0, 0.5379], ["C", 0.8333, 0.3333, 0.5379], ["C", 0.0, 0.6667, 0.5379], ["C", 0.0, 0.1667, 0.5379], ["Si", 0.1667, 0.5, 0.4959], ["Si", 0.3333, 0.8333, 0.4959], ["Si", 0.1667, 1.0, 0.4959], ["Si", 0.3333, 0.3333, 0.4959], ["Si", 0.5, 0.6667, 0.4959], ["Si", 0.5, 0.1667, 0.4959], ["Si", 0.6667, 0.5, 0.4959], ["Si", 0.8333, 0.8333, 0.4959], ["Si", 0.6667, 1.0, 0.4959], ["Si", 0.8333, 0.3333, 0.4959], ["Si", 0.0, 0.6667, 0.4959], ["Si", 0.0, 0.1667, 0.4959], ["C", 0.1667, 0.6667, 0.4819], ["C", 0.3333, 0.0, 0.4819], ["C", 0.1667, 0.1667, 0.4819], ["C", 0.3333, 0.5, 0.4819], ["C", 0.5, 0.8333, 0.4819], ["C", 0.5, 0.3333, 0.4819], ["C", 0.6667, 0.6667, 0.4819], ["C", 0.8333, 0.0, 0.4819], ["C", 0.6667, 0.1667, 0.4819], ["C", 0.8333, 0.5, 0.4819], ["C", 0.0, 0.8333, 0.4819], ["C", 0.0, 0.3333, 0.4819], ["Si", 0.1667, 0.6667, 0.4401], ["Si", 0.3333, 0.0, 0.4401], ["Si", 0.1667, 0.1667, 0.4401], ["Si", 0.3333, 0.5, 0.4401], ["Si", 0.5, 0.8333, 0.4401], ["Si", 0.5, 0.3333, 0.4401], ["Si", 0.6667, 0.6667, 0.4401], ["Si", 0.8333, 0.0, 0.4401], ["Si", 0.6667, 0.1667, 0.4401], ["Si", 0.8333, 0.5, 0.4401], ["Si", 0.0, 0.8333, 0.4401], ["Si", 0.0, 0.3333, 0.4401], ["C", 1.0, 0.5, 0.4263], ["C", 0.1667, 0.8333, 0.4263], ["C", 0.0, 0.0, 0.4263], ["C", 0.1667, 0.3333, 0.4263], ["C", 0.3333, 0.6667, 0.4263], ["C", 0.3333, 0.1667, 0.4263], ["C", 0.5, 0.5, 0.4263], ["C", 0.6667, 0.8333, 0.4263], ["C", 0.5, 1.0, 0.4263], ["C", 0.6667, 0.3333, 0.4263], ["C", 0.8333, 0.6667, 0.4263], ["C", 0.8333, 0.1667, 0.4263], ["Si", 1.0, 0.5, 0.3843], ["Si", 0.1667, 0.8333, 0.3843], ["Si", 0.0, 0.0, 0.3843], ["Si", 0.1667, 0.3333, 0.3843], ["Si", 0.3333, 0.6667, 0.3843], ["Si", 0.3333, 0.1667, 0.3843], ["Si", 0.5, 0.5, 0.3843], ["Si", 0.6667, 0.8333, 0.3843], ["Si", 0.5, 1.0, 0.3843], ["Si", 0.6667, 0.3333, 0.3843], ["Si", 0.8333, 0.6667, 0.3843], ["Si", 0.8333, 0.1667, 0.3843], ["C", 0.1667, 0.6667, 0.3703], ["C", 0.3333, 0.0, 0.3703], ["C", 0.1667, 0.1667, 0.3703], ["C", 0.3333, 0.5, 0.3703], ["C", 0.5, 0.8333, 0.3703], ["C", 0.5, 0.3333, 0.3703], ["C", 0.6667, 0.6667, 0.3703], ["C", 0.8333, 0.0, 0.3703], ["C", 0.6667, 0.1667, 0.3703], ["C", 0.8333, 0.5, 0.3703], ["C", 0.0, 0.8333, 0.3703], ["C", 0.0, 0.3333, 0.3703], ["H", 0.1667, 0.6667, 0.3466], ["H", 0.3333, 0.0, 0.3466], ["H", 0.1667, 0.1667, 0.3466], ["H", 0.3333, 0.5, 0.3466], ["H", 0.5, 0.8333, 0.3466], ["H", 0.5, 0.3333, 0.3466], ["H", 0.6667, 0.6667, 0.3466], ["H", 0.8333, 0.0, 0.3466], ["H", 0.6667, 0.1667, 0.3466], ["H", 0.8333, 0.5, 0.3466], ["H", 0.0, 0.8333, 0.3466], ["H", 0.0, 0.3333, 0.3466], ["Si", 0.0046, 0.5011, 0.0016], ["Si", 0.1646, 0.8356, 0.0013], ["Si", 0.0024, 0.003, 0.9999], ["Si", 0.1692, 0.3316, 0.0005], ["Si", 0.3291, 0.6659, 0.003], ["Si", 0.3318, 0.1703, 0.0003], ["Si", 0.4917, 0.4937, 0.0012], ["Si", 0.6672, 0.8327, 0.9971], ["Si", 0.501, 0.0056, 0.9981], ["Si", 0.6675, 0.3398, 0.999], ["Si", 0.844, 0.6722, 0.0011], ["Si", 0.8343, 0.1679, 0.9982], ["C", 0.1656, 0.6699, 0.0155], ["C", 0.3331, 0.0023, 0.0128], ["C", 0.1667, 0.1671, 0.015], ["C", 0.3317, 0.5008, 0.0153], ["C", 0.5008, 0.8351, 0.0122], ["C", 0.4998, 0.3332, 0.0146], ["C", 0.6674, 0.6641, 0.0112], ["C", 0.8317, 0.9995, 0.0126], ["C", 0.6684, 0.1711, 0.0125], ["C", 0.8372, 0.5024, 0.0136], ["C", 0.0017, 0.8375, 0.0153], ["C", 0.0017, 0.3327, 0.0133], ["Si", 0.1662, 0.6673, 0.0569], ["Si", 0.3335, 0.0007, 0.0555], ["Si", 0.1665, 0.1665, 0.0563], ["Si", 0.3329, 0.4997, 0.0566], ["Si", 0.5011, 0.8345, 0.0552], ["Si", 0.4999, 0.3329, 0.0561], ["Si", 0.6669, 0.6665, 0.0551], ["Si", 0.8327, 0.9999, 0.0551], ["Si", 0.6669, 0.1674, 0.055], ["Si", 0.8338, 0.5001, 0.0559], ["Si", 0.0003, 0.8343, 0.0566], ["Si", 0.0001, 0.3325, 0.0557], ["C", 0.1667, 0.5, 0.0697], ["C", 0.3333, 0.8333, 0.0697], ["C", 0.1667, 1.0, 0.0697], ["C", 0.3333, 0.3333, 0.0697], ["C", 0.5, 0.6667, 0.0697], ["C", 0.5, 0.1667, 0.0697], ["C", 0.6667, 0.5, 0.0697], ["C", 0.8333, 0.8333, 0.0697], ["C", 0.6667, 1.0, 0.0697], ["C", 0.8333, 0.3333, 0.0697], ["C", 0.0, 0.6667, 0.0697], ["C", 0.0, 0.1667, 0.0697], ["Si", 0.1667, 0.5, 0.1116], ["Si", 0.3333, 0.8333, 0.1116], ["Si", 0.1667, 1.0, 0.1116], ["Si", 0.3333, 0.3333, 0.1116], ["Si", 0.5, 0.6667, 0.1116], ["Si", 0.5, 0.1667, 0.1116], ["Si", 0.6667, 0.5, 0.1116], ["Si", 0.8333, 0.8333, 0.1116], ["Si", 0.6667, 1.0, 0.1116], ["Si", 0.8333, 0.3333, 0.1116], ["Si", 0.0, 0.6667, 0.1116], ["Si", 0.0, 0.1667, 0.1116], ["C", 0.1667, 0.6667, 0.1256], ["C", 0.3333, 0.0, 0.1256], ["C", 0.1667, 0.1667, 0.1256], ["C", 0.3333, 0.5, 0.1256], ["C", 0.5, 0.8333, 0.1256], ["C", 0.5, 0.3333, 0.1256], ["C", 0.6667, 0.6667, 0.1256], ["C", 0.8333, 0.0, 0.1256], ["C", 0.6667, 0.1667, 0.1256], ["C", 0.8333, 0.5, 0.1256], ["C", 0.0, 0.8333, 0.1256], ["C", 0.0, 0.3333, 0.1256], ["Si", 0.1667, 0.6667, 0.1675], ["Si", 0.3333, 0.0, 0.1675], ["Si", 0.1667, 0.1667, 0.1675], ["Si", 0.3333, 0.5, 0.1675], ["Si", 0.5, 0.8333, 0.1675], ["Si", 0.5, 0.3333, 0.1675], ["Si", 0.6667, 0.6667, 0.1675], ["Si", 0.8333, 0.0, 0.1675], ["Si", 0.6667, 0.1667, 0.1675], ["Si", 0.8333, 0.5, 0.1675], ["Si", 0.0, 0.8333, 0.1675], ["Si", 0.0, 0.3333, 0.1675], ["C", 1.0, 0.5, 0.1813], ["C", 0.1667, 0.8333, 0.1813], ["C", 0.0, 0.0, 0.1813], ["C", 0.1667, 0.3333, 0.1813], ["C", 0.3333, 0.6667, 0.1813], ["C", 0.3333, 0.1667, 0.1813], ["C", 0.5, 0.5, 0.1813], ["C", 0.6667, 0.8333, 0.1813], ["C", 0.5, 1.0, 0.1813], ["C", 0.6667, 0.3333, 0.1813], ["C", 0.8333, 0.6667, 0.1813], ["C", 0.8333, 0.1667, 0.1813], ["Si", 1.0, 0.5, 0.2233], ["Si", 0.1667, 0.8333, 0.2233], ["Si", 0.0, 0.0, 0.2233], ["Si", 0.1667, 0.3333, 0.2233], ["Si", 0.3333, 0.6667, 0.2233], ["Si", 0.3333, 0.1667, 0.2233], ["Si", 0.5, 0.5, 0.2233], ["Si", 0.6667, 0.8333, 0.2233], ["Si", 0.5, 1.0, 0.2233], ["Si", 0.6667, 0.3333, 0.2233], ["Si", 0.8333, 0.6667, 0.2233], ["Si", 0.8333, 0.1667, 0.2233], ["C", 0.1667, 0.6667, 0.2373], ["C", 0.3333, 0.0, 0.2373], ["C", 0.1667, 0.1667, 0.2373], ["C", 0.3333, 0.5, 0.2373], ["C", 0.5, 0.8333, 0.2373], ["C", 0.5, 0.3333, 0.2373], ["C", 0.6667, 0.6667, 0.2373], ["C", 0.8333, 0.0, 0.2373], ["C", 0.6667, 0.1667, 0.2373], ["C", 0.8333, 0.5, 0.2373], ["C", 0.0, 0.8333, 0.2373], ["C", 0.0, 0.3333, 0.2373], ["H", 0.1667, 0.6667, 0.261], ["H", 0.3333, 0.0, 0.261], ["H", 0.1667, 0.1667, 0.261], ["H", 0.3333, 0.5, 0.261], ["H", 0.5, 0.8333, 0.261], ["H", 0.5, 0.3333, 0.261], ["H", 0.6667, 0.6667, 0.261], ["H", 0.8333, 0.0, 0.261], ["H", 0.6667, 0.1667, 0.261], ["H", 0.8333, 0.5, 0.261], ["H", 0.0, 0.8333, 0.261], ["H", 0.0, 0.3333, 0.261], ["O", 0.5045, 0.6343, 0.9052], ["B", 0.1639, 0.5804, 0.9519], ["La", 0.6551, 0.5677, 0.9329], ["O", 0.3783, 0.5447, 0.7091], ["La", 0.2589, 0.0567, 0.9148], ["O", 0.1716, 0.4986, 0.8758], ["O", 0.4563, 0.464, 0.9651], ["B", 0.7095, 0.4661, 0.7331], ["O", 0.6646, 0.8012, 0.6431], ["O", 0.0562, 0.0392, 0.8855], ["O", 0.915, 0.149, 0.874], ["O", 0.1919, 0.7242, 0.7682], ["B", 0.6271, 0.6243, 0.8187], ["La", 0.6622, 0.1769, 0.681], ["La", 0.5498, 0.9891, 0.8554], ["O", 0.9512, 0.4406, 0.9001], ["O", 0.658, 0.885, 0.7472], ["B", 0.5043, 0.2794, 0.7707], ["O", 0.4249, 0.2303, 0.8668], ["O", 0.0261, 0.5315, 0.6439], ["O", 0.6597, 0.2416, 0.8688], ["O", 0.0109, 0.999, 0.9643], ["B", 0.2475, 0.4326, 0.7164], ["La", 0.8696, 0.007, 0.9266], ["O", 0.6379, 0.9856, 0.8044], ["O", 0.1845, 0.6005, 0.9221], ["O", 0.782, 0.6853, 0.8178], ["B", 0.1852, 0.8424, 0.7608], ["O", 0.6643, 0.3411, 0.6456], ["O", 0.742, 0.9913, 0.6989], ["O", 0.1516, 0.651, 0.687], ["B", 0.317, 0.3246, 0.9521], ["O", 0.1469, 0.4456, 0.7332], ["O", 0.4023, 0.1385, 0.7094], ["O", 0.6384, 0.3832, 0.7585], ["La", 0.4514, 0.3677, 0.6813], ["O", 0.6689, 0.0218, 0.9095], ["O", 0.5712, 0.7925, 0.8646], ["O", 0.9474, 0.2099, 0.8049], ["O", 0.0975, 0.1162, 0.7909], ["B", 0.3946, 0.0189, 0.7215], ["O", 0.6639, 0.6566, 0.6844], ["O", 0.9215, 0.9713, 0.8414], ["O", 0.9278, 0.4169, 0.751], ["O", 0.0311, 0.5116, 0.9648], ["O", 0.909, 0.0366, 0.7389], ["B", 0.198, 0.7998, 0.8326], ["B", 0.0979, 0.5103, 0.8991], ["O", 0.496, 0.0126, 0.9623], ["B", 0.7687, 0.9691, 0.7278], ["O", 0.6736, 0.3665, 0.9632], ["B", 0.0797, 0.9247, 0.6588], ["La", 0.9431, 0.7786, 0.8628], ["O", 0.5423, 0.518, 0.8379], ["O", 0.3406, 0.1896, 0.6452], ["O", 0.5321, 0.5385, 0.6412], ["La", 0.9507, 0.3615, 0.8475], ["La", 0.456, 0.8329, 0.9277], ["O", 0.3224, 0.3189, 0.9211], ["B", 0.6707, 0.6703, 0.654], ["B", 0.9992, 0.3924, 0.7286], ["O", 0.9257, 0.3146, 0.7041], ["La", 0.1638, 0.0927, 0.7396], ["O", 0.8402, 0.172, 0.962], ["B", 0.5692, 0.2949, 0.8759], ["B", 0.6122, 0.7371, 0.8865], ["O", 0.0582, 0.9164, 0.6883], ["B", 0.159, 0.6133, 0.6595], ["La", 0.9104, 0.6326, 0.6871], ["O", 0.1929, 0.3295, 0.9645], ["O", 0.0155, 0.8026, 0.9196], ["La", 0.8214, 0.9165, 0.7921], ["O", 0.3765, 0.2734, 0.7672], ["O", 0.2962, 0.6489, 0.9666], ["O", 0.8052, 0.6737, 0.6418], ["O", 0.1355, 0.8481, 0.644], ["O", 0.6204, 0.402, 0.8972], ["O", 0.0709, 0.8617, 0.768], ["La", 0.7464, 0.2091, 0.7768], ["O", 0.4762, 0.9603, 0.7141], ["O", 0.8168, 0.6049, 0.7373], ["La", 0.306, 0.1494, 0.8182], ["O", 0.3285, 0.1951, 0.9641], ["O", 0.8313, 0.1723, 0.6447], ["O", 0.1449, 0.8266, 0.9642], ["O", 0.1746, 0.2869, 0.8305], ["La", 0.4999, 0.7775, 0.6862], ["La", 0.9307, 0.5991, 0.7842], ["O", 0.5136, 0.1841, 0.7901], ["O", 0.1618, 0.3289, 0.6449], ["O", 0.8806, 0.6906, 0.9641], ["O", 0.2162, 0.2929, 0.708], ["O", 0.0705, 0.6663, 0.8335], ["O", 0.3763, 0.9502, 0.8965], ["O", 0.301, 0.9637, 0.7469], ["O", 0.3337, 0.8271, 0.8248], ["O", 0.2941, 0.6575, 0.6448], ["O", 0.0181, 0.9925, 0.6422], ["B", 0.9678, 0.0622, 0.8655], ["O", 0.6646, 0.8232, 0.9607], ["La", 0.4448, 0.7901, 0.78], ["La", 0.7349, 0.2549, 0.9248], ["La", 0.3547, 0.4315, 0.8728], ["O", 0.6826, 0.4047, 0.7057], ["O", 0.8227, 0.385, 0.8102], ["O", 0.7523, 0.7749, 0.8948], ["La", 0.9934, 0.1587, 0.6778], ["B", 0.0749, 0.2102, 0.8084], ["B", 0.0138, 0.7777, 0.9487], ["O", 0.1804, 0.9173, 0.8407], ["O", 0.5122, 0.9891, 0.6467], ["O", 0.5765, 0.6895, 0.7992]]}, "structure_after_r2scan": {"lattice_angstrom": [[9.228, 5.328, 0.0], [-9.228, 5.328, 0.0], [0.0, 0.0, 45.105]], "sites_fractional": [["Si", 0.0007, 0.5022, 0.607], ["Si", 0.1613, 0.8368, 0.6072], ["Si", 0.0013, 0.9983, 0.605], ["Si", 0.1632, 0.3299, 0.6092], ["Si", 0.3247, 0.6632, 0.6083], ["Si", 0.3334, 0.1703, 0.6091], ["Si", 0.5017, 0.503, 0.6057], ["Si", 0.6643, 0.8273, 0.6073], ["Si", 0.4995, 0.9967, 0.6103], ["Si", 0.6631, 0.332, 0.6095], ["Si", 0.8279, 0.6652, 0.6052], ["Si", 0.8305, 0.1674, 0.6084], ["C", 0.1646, 0.6704, 0.5936], ["C", 0.3331, 0.0006, 0.5955], ["C", 0.1661, 0.1667, 0.5933], ["C", 0.3302, 0.4991, 0.5948], ["C", 0.4964, 0.8289, 0.5953], ["C", 0.4997, 0.3345, 0.5938], ["C", 0.6653, 0.6667, 0.5911], ["C", 0.8314, 0.9989, 0.5947], ["C", 0.6634, 0.1652, 0.5946], ["C", 0.8317, 0.4985, 0.5945], ["C", 0.9958, 0.8306, 0.592], ["C", 0.9986, 0.334, 0.5943], ["Si", 0.1667, 0.6678, 0.5517], ["Si", 0.3338, 0.0004, 0.5527], ["Si", 0.1671, 0.1673, 0.5518], ["Si", 0.3324, 0.4996, 0.5522], ["Si", 0.499, 0.8323, 0.5525], ["Si", 0.4999, 0.3331, 0.552], ["Si", 0.6664, 0.6668, 0.5506], ["Si", 0.8327, 0.9998, 0.5521], ["Si", 0.6657, 0.1665, 0.5526], ["Si", 0.8327, 0.499, 0.552], ["Si", 0.9994, 0.8327, 0.5509], ["Si", 0.9996, 0.3332, 0.5522], ["C", 0.1667, 0.5, 0.5379], ["C", 0.3333, 0.8333, 0.5379], ["C", 0.1667, 1.0, 0.5379], ["C", 0.3333, 0.3333, 0.5379], ["C", 0.5, 0.6667, 0.5379], ["C", 0.5, 0.1667, 0.5379], ["C", 0.6667, 0.5, 0.5379], ["C", 0.8333, 0.8333, 0.5379], ["C", 0.6667, 1.0, 0.5379], ["C", 0.8333, 0.3333, 0.5379], ["C", 0.0, 0.6667, 0.5379], ["C", 0.0, 0.1667, 0.5379], ["Si", 0.1667, 0.5, 0.4959], ["Si", 0.3333, 0.8333, 0.4959], ["Si", 0.1667, 1.0, 0.4959], ["Si", 0.3333, 0.3333, 0.4959], ["Si", 0.5, 0.6667, 0.4959], ["Si", 0.5, 0.1667, 0.4959], ["Si", 0.6667, 0.5, 0.4959], ["Si", 0.8333, 0.8333, 0.4959], ["Si", 0.6667, 1.0, 0.4959], ["Si", 0.8333, 0.3333, 0.4959], ["Si", 0.0, 0.6667, 0.4959], ["Si", 0.0, 0.1667, 0.4959], ["C", 0.1667, 0.6667, 0.4819], ["C", 0.3333, 0.0, 0.4819], ["C", 0.1667, 0.1667, 0.4819], ["C", 0.3333, 0.5, 0.4819], ["C", 0.5, 0.8333, 0.4819], ["C", 0.5, 0.3333, 0.4819], ["C", 0.6667, 0.6667, 0.4819], ["C", 0.8333, 0.0, 0.4819], ["C", 0.6667, 0.1667, 0.4819], ["C", 0.8333, 0.5, 0.4819], ["C", 0.0, 0.8333, 0.4819], ["C", 0.0, 0.3333, 0.4819], ["Si", 0.1667, 0.6667, 0.4401], ["Si", 0.3333, 0.0, 0.4401], ["Si", 0.1667, 0.1667, 0.4401], ["Si", 0.3333, 0.5, 0.4401], ["Si", 0.5, 0.8333, 0.4401], ["Si", 0.5, 0.3333, 0.4401], ["Si", 0.6667, 0.6667, 0.4401], ["Si", 0.8333, 0.0, 0.4401], ["Si", 0.6667, 0.1667, 0.4401], ["Si", 0.8333, 0.5, 0.4401], ["Si", 0.0, 0.8333, 0.4401], ["Si", 0.0, 0.3333, 0.4401], ["C", 1.0, 0.5, 0.4263], ["C", 0.1667, 0.8333, 0.4263], ["C", 0.0, 0.0, 0.4263], ["C", 0.1667, 0.3333, 0.4263], ["C", 0.3333, 0.6667, 0.4263], ["C", 0.3333, 0.1667, 0.4263], ["C", 0.5, 0.5, 0.4263], ["C", 0.6667, 0.8333, 0.4263], ["C", 0.5, 1.0, 0.4263], ["C", 0.6667, 0.3333, 0.4263], ["C", 0.8333, 0.6667, 0.4263], ["C", 0.8333, 0.1667, 0.4263], ["Si", 1.0, 0.5, 0.3843], ["Si", 0.1667, 0.8333, 0.3843], ["Si", 0.0, 0.0, 0.3843], ["Si", 0.1667, 0.3333, 0.3843], ["Si", 0.3333, 0.6667, 0.3843], ["Si", 0.3333, 0.1667, 0.3843], ["Si", 0.5, 0.5, 0.3843], ["Si", 0.6667, 0.8333, 0.3843], ["Si", 0.5, 1.0, 0.3843], ["Si", 0.6667, 0.3333, 0.3843], ["Si", 0.8333, 0.6667, 0.3843], ["Si", 0.8333, 0.1667, 0.3843], ["C", 0.1667, 0.6667, 0.3703], ["C", 0.3333, 0.0, 0.3703], ["C", 0.1667, 0.1667, 0.3703], ["C", 0.3333, 0.5, 0.3703], ["C", 0.5, 0.8333, 0.3703], ["C", 0.5, 0.3333, 0.3703], ["C", 0.6667, 0.6667, 0.3703], ["C", 0.8333, 0.0, 0.3703], ["C", 0.6667, 0.1667, 0.3703], ["C", 0.8333, 0.5, 0.3703], ["C", 0.0, 0.8333, 0.3703], ["C", 0.0, 0.3333, 0.3703], ["H", 0.1667, 0.6667, 0.3466], ["H", 0.3333, 0.0, 0.3466], ["H", 0.1667, 0.1667, 0.3466], ["H", 0.3333, 0.5, 0.3466], ["H", 0.5, 0.8333, 0.3466], ["H", 0.5, 0.3333, 0.3466], ["H", 0.6667, 0.6667, 0.3466], ["H", 0.8333, 0.0, 0.3466], ["H", 0.6667, 0.1667, 0.3466], ["H", 0.8333, 0.5, 0.3466], ["H", 0.0, 0.8333, 0.3466], ["H", 0.0, 0.3333, 0.3466], ["Si", 0.0049, 0.4994, 0.0015], ["Si", 0.1639, 0.8323, 0.0016], ["Si", 0.0052, 0.0008, 0.9994], ["Si", 0.1723, 0.3319, 0.9997], ["Si", 0.3295, 0.6645, 0.0035], ["Si", 0.3348, 0.1722, 0.0009], ["Si", 0.4966, 0.4966, 0.0014], ["Si", 0.6694, 0.8311, 0.9971], ["Si", 0.5007, 0.0029, 0.9972], ["Si", 0.6682, 0.3371, 0.9984], ["Si", 0.8423, 0.6689, 0.0006], ["Si", 0.8359, 0.1648, 0.9976], ["C", 0.1658, 0.668, 0.0159], ["C", 0.3336, 0.0012, 0.0124], ["C", 0.1677, 0.1667, 0.0149], ["C", 0.3337, 0.5002, 0.0154], ["C", 0.5017, 0.8341, 0.012], ["C", 0.5029, 0.3343, 0.0148], ["C", 0.6695, 0.6645, 0.012], ["C", 0.8344, 0.9981, 0.0124], ["C", 0.6687, 0.1682, 0.0119], ["C", 0.8371, 0.4999, 0.0134], ["C", 0.0012, 0.8344, 0.0151], ["C", 0.0031, 0.3312, 0.0128], ["Si", 0.166, 0.667, 0.0569], ["Si", 0.3335, 0.0005, 0.0553], ["Si", 0.1663, 0.1666, 0.0561], ["Si", 0.333, 0.4993, 0.0566], ["Si", 0.5013, 0.8343, 0.055], ["Si", 0.5007, 0.3332, 0.0561], ["Si", 0.6674, 0.6665, 0.0552], ["Si", 0.8332, 0.9996, 0.0548], ["Si", 0.667, 0.1669, 0.0546], ["Si", 0.8337, 0.4996, 0.0557], ["Si", 1.0, 0.8337, 0.0564], ["Si", 0.0004, 0.3322, 0.0553], ["C", 0.1667, 0.5, 0.0697], ["C", 0.3333, 0.8333, 0.0697], ["C", 0.1667, 1.0, 0.0697], ["C", 0.3333, 0.3333, 0.0697], ["C", 0.5, 0.6667, 0.0697], ["C", 0.5, 0.1667, 0.0697], ["C", 0.6667, 0.5, 0.0697], ["C", 0.8333, 0.8333, 0.0697], ["C", 0.6667, 1.0, 0.0697], ["C", 0.8333, 0.3333, 0.0697], ["C", 0.0, 0.6667, 0.0697], ["C", 0.0, 0.1667, 0.0697], ["Si", 0.1667, 0.5, 0.1116], ["Si", 0.3333, 0.8333, 0.1116], ["Si", 0.1667, 1.0, 0.1116], ["Si", 0.3333, 0.3333, 0.1116], ["Si", 0.5, 0.6667, 0.1116], ["Si", 0.5, 0.1667, 0.1116], ["Si", 0.6667, 0.5, 0.1116], ["Si", 0.8333, 0.8333, 0.1116], ["Si", 0.6667, 1.0, 0.1116], ["Si", 0.8333, 0.3333, 0.1116], ["Si", 0.0, 0.6667, 0.1116], ["Si", 0.0, 0.1667, 0.1116], ["C", 0.1667, 0.6667, 0.1256], ["C", 0.3333, 0.0, 0.1256], ["C", 0.1667, 0.1667, 0.1256], ["C", 0.3333, 0.5, 0.1256], ["C", 0.5, 0.8333, 0.1256], ["C", 0.5, 0.3333, 0.1256], ["C", 0.6667, 0.6667, 0.1256], ["C", 0.8333, 0.0, 0.1256], ["C", 0.6667, 0.1667, 0.1256], ["C", 0.8333, 0.5, 0.1256], ["C", 0.0, 0.8333, 0.1256], ["C", 0.0, 0.3333, 0.1256], ["Si", 0.1667, 0.6667, 0.1675], ["Si", 0.3333, 0.0, 0.1675], ["Si", 0.1667, 0.1667, 0.1675], ["Si", 0.3333, 0.5, 0.1675], ["Si", 0.5, 0.8333, 0.1675], ["Si", 0.5, 0.3333, 0.1675], ["Si", 0.6667, 0.6667, 0.1675], ["Si", 0.8333, 0.0, 0.1675], ["Si", 0.6667, 0.1667, 0.1675], ["Si", 0.8333, 0.5, 0.1675], ["Si", 0.0, 0.8333, 0.1675], ["Si", 0.0, 0.3333, 0.1675], ["C", 1.0, 0.5, 0.1813], ["C", 0.1667, 0.8333, 0.1813], ["C", 0.0, 0.0, 0.1813], ["C", 0.1667, 0.3333, 0.1813], ["C", 0.3333, 0.6667, 0.1813], ["C", 0.3333, 0.1667, 0.1813], ["C", 0.5, 0.5, 0.1813], ["C", 0.6667, 0.8333, 0.1813], ["C", 0.5, 1.0, 0.1813], ["C", 0.6667, 0.3333, 0.1813], ["C", 0.8333, 0.6667, 0.1813], ["C", 0.8333, 0.1667, 0.1813], ["Si", 1.0, 0.5, 0.2233], ["Si", 0.1667, 0.8333, 0.2233], ["Si", 0.0, 0.0, 0.2233], ["Si", 0.1667, 0.3333, 0.2233], ["Si", 0.3333, 0.6667, 0.2233], ["Si", 0.3333, 0.1667, 0.2233], ["Si", 0.5, 0.5, 0.2233], ["Si", 0.6667, 0.8333, 0.2233], ["Si", 0.5, 1.0, 0.2233], ["Si", 0.6667, 0.3333, 0.2233], ["Si", 0.8333, 0.6667, 0.2233], ["Si", 0.8333, 0.1667, 0.2233], ["C", 0.1667, 0.6667, 0.2373], ["C", 0.3333, 0.0, 0.2373], ["C", 0.1667, 0.1667, 0.2373], ["C", 0.3333, 0.5, 0.2373], ["C", 0.5, 0.8333, 0.2373], ["C", 0.5, 0.3333, 0.2373], ["C", 0.6667, 0.6667, 0.2373], ["C", 0.8333, 0.0, 0.2373], ["C", 0.6667, 0.1667, 0.2373], ["C", 0.8333, 0.5, 0.2373], ["C", 0.0, 0.8333, 0.2373], ["C", 0.0, 0.3333, 0.2373], ["H", 0.1667, 0.6667, 0.261], ["H", 0.3333, 0.0, 0.261], ["H", 0.1667, 0.1667, 0.261], ["H", 0.3333, 0.5, 0.261], ["H", 0.5, 0.8333, 0.261], ["H", 0.5, 0.3333, 0.261], ["H", 0.6667, 0.6667, 0.261], ["H", 0.8333, 0.0, 0.261], ["H", 0.6667, 0.1667, 0.261], ["H", 0.8333, 0.5, 0.261], ["H", 0.0, 0.8333, 0.261], ["H", 0.0, 0.3333, 0.261], ["O", 0.5309, 0.6487, 0.8941], ["B", 0.1643, 0.5694, 0.9521], ["La", 0.6446, 0.5364, 0.9283], ["O", 0.3742, 0.5203, 0.7078], ["La", 0.2783, 0.0331, 0.9235], ["O", 0.1692, 0.4557, 0.8779], ["O", 0.4679, 0.4749, 0.9651], ["B", 0.7095, 0.4369, 0.735], ["O", 0.663, 0.7937, 0.6437], ["O", 0.0914, 0.0089, 0.8917], ["O", 0.9585, 0.1188, 0.875], ["O", 0.2246, 0.7199, 0.7698], ["B", 0.6618, 0.5995, 0.8218], ["La", 0.6581, 0.1645, 0.6804], ["La", 0.5273, 0.9402, 0.8549], ["O", 0.9512, 0.3962, 0.9031], ["O", 0.6224, 0.8194, 0.7419], ["B", 0.4951, 0.2352, 0.7699], ["O", 0.43, 0.2012, 0.861], ["O", 0.0223, 0.5272, 0.6438], ["O", 0.6588, 0.2008, 0.8663], ["O", 0.0209, 0.9971, 0.9638], ["B", 0.2438, 0.41, 0.7161], ["La", 0.8783, 0.992, 0.9253], ["O", 0.6244, 0.9448, 0.8036], ["O", 0.1891, 0.5708, 0.9226], ["O", 0.8166, 0.6665, 0.8228], ["B", 0.2084, 0.8323, 0.7619], ["O", 0.6608, 0.3332, 0.6457], ["O", 0.7505, 0.9756, 0.7016], ["O", 0.1421, 0.6381, 0.6876], ["B", 0.3307, 0.3338, 0.952], ["O", 0.1467, 0.4289, 0.7328], ["O", 0.3957, 0.1207, 0.7065], ["O", 0.632, 0.3403, 0.7583], ["La", 0.4488, 0.3517, 0.6811], ["O", 0.6743, 0.9934, 0.9076], ["O", 0.6695, 0.8207, 0.8547], ["O", 0.9394, 0.1716, 0.81], ["O", 0.0954, 0.1038, 0.789], ["B", 0.3832, 0.9962, 0.717], ["O", 0.6684, 0.6482, 0.6847], ["O", 0.0147, 0.9674, 0.8427], ["O", 0.9324, 0.3887, 0.7547], ["O", 0.0317, 0.5107, 0.9648], ["O", 0.8784, 0.9845, 0.7469], ["B", 0.2226, 0.7286, 0.8348], ["B", 0.0984, 0.4695, 0.9013], ["O", 0.4928, 0.0053, 0.961], ["B", 0.7522, 0.9256, 0.7299], ["O", 0.6708, 0.3561, 0.9624], ["B", 0.0718, 0.9145, 0.6584], ["La", 0.9886, 0.7539, 0.8664], ["O", 0.5736, 0.5024, 0.8418], ["O", 0.3361, 0.1842, 0.6447], ["O", 0.5324, 0.5318, 0.6418], ["La", 0.9455, 0.3225, 0.8504], ["La", 0.4684, 0.805, 0.9288], ["O", 0.3518, 0.3343, 0.9213], ["B", 0.6713, 0.6626, 0.654], ["B", 0.997, 0.3694, 0.7304], ["O", 0.9171, 0.2919, 0.7065], ["La", 0.1457, 0.0605, 0.7395], ["O", 0.8408, 0.1611, 0.9614], ["B", 0.5676, 0.2555, 0.8725], ["B", 0.6608, 0.7422, 0.8789], ["O", 0.0447, 0.9046, 0.6879], ["B", 0.1545, 0.6062, 0.6598], ["La", 0.9026, 0.6214, 0.6874], ["O", 0.2036, 0.3364, 0.9637], ["O", 0.0178, 0.7432, 0.9193], ["La", 0.824, 0.8982, 0.8034], ["O", 0.3677, 0.2295, 0.7659], ["O", 0.2954, 0.6471, 0.9672], ["O", 0.8054, 0.6677, 0.6417], ["O", 0.1324, 0.8424, 0.644], ["O", 0.6125, 0.3535, 0.8963], ["O", 0.1216, 0.8704, 0.7779], ["La", 0.743, 0.1792, 0.7787], ["O", 0.481, 0.9537, 0.7121], ["O", 0.8207, 0.573, 0.7408], ["La", 0.2795, 0.0856, 0.8159], ["O", 0.3378, 0.2026, 0.9649], ["O", 0.8292, 0.1651, 0.6446], ["O", 0.1417, 0.8173, 0.9645], ["O", 0.1888, 0.2768, 0.828], ["La", 0.5043, 0.7626, 0.6883], ["La", 0.9488, 0.5752, 0.7866], ["O", 0.5011, 0.1351, 0.7884], ["O", 0.1553, 0.3206, 0.6448], ["O", 0.8734, 0.6801, 0.9633], ["O", 0.2086, 0.2688, 0.7087], ["O", 0.0792, 0.6159, 0.8361], ["O", 0.3851, 0.9286, 0.9009], ["O", 0.2631, 0.9148, 0.7361], ["O", 0.3407, 0.7133, 0.8297], ["O", 0.2908, 0.6523, 0.6455], ["O", 0.0148, 0.9861, 0.6417], ["B", 0.0238, 0.0414, 0.8688], ["O", 0.6673, 0.819, 0.9608], ["La", 0.4496, 0.722, 0.781], ["La", 0.7166, 0.2191, 0.9252], ["La", 0.3636, 0.4073, 0.8693], ["O", 0.6814, 0.3897, 0.7063], ["O", 0.8298, 0.3609, 0.811], ["O", 0.7827, 0.7541, 0.8935], ["La", 0.9901, 0.1482, 0.6768], ["B", 0.0791, 0.1924, 0.8087], ["B", 0.0089, 0.7448, 0.9486], ["O", 0.2456, 0.8674, 0.8409], ["O", 0.5109, 0.9865, 0.6461], ["O", 0.6128, 0.6548, 0.7996]]}, "definitions": "The barrier for holes is the channel's valence edge less the insulator's, and that for electrons is the insulator's conduction edge less the channel's. By our own rule, the glass's valence edge passes over one filled level for every 20 anions, which in oxides usually puts it 0.2 to 0.7 eV under the highest, and with nitrogen can put it further. Its conduction edge passes over up to as many empty levels that are spread over fewer than ten atoms.", "run_times": ["r²SCAN and HSE06 on the channel's crystal (8 atoms): 8 s on 16 vCPUs (Intel Xeon).", "melt, quench and vibrations of the glass with PET-MAD, 6 runs (105 atoms): 2,543 to 3,599 s each on 4 vCPUs (AMD EPYC).", "r²SCAN relaxation of the glass in the DFT code, 6 runs (105 atoms): 509 to 1,582 s each on 16 vCPUs (AMD EPYC, Intel Xeon).", "levels of the glass in the DFT code, once with HSE06 and twice with dielectric-dependent PBE0, 6 runs (105 atoms): 310 to 677 s each on 16 vCPUs (AMD EPYC, Intel Xeon).", "melt and quench of the insulator on the channel with PET-MAD, 10 runs (280 atoms): 1,068 to 3,169 s each on 16 vCPUs (AMD EPYC, Intel Xeon).", "r²SCAN relaxation of the stack in the DFT code, 10 runs (376 atoms): 265 to 676 s each on 16 vCPUs (Intel Xeon)."]}